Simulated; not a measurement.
{"series": "Loss of CH2SiMe3 from MMe3(CH2SiMe3) as a radical, in the gas", "what_changes": "the central atom, M", "about": "These values are gathered from the members' own records, and the series may have further members that aren't given here. A pair of members is compared in the methods that have both. The methods disagree on it if two put it in opposite orders, each by more than any stated margin, and it's otherwise too close to tell if one is within that margin. Signs are counted likewise. A percentage is null where the mean size is within the margin. Agreement between methods doesn't show that they're right.", "quantities": [{"quantity": "the reaction's enthalpy at 298 K, in kJ/mol", "methods_and_checks": ["Single points, in Gaussian bases, on PBE0-D3(BJ) structures, with shared vibrational and spin–orbit terms. CCSD(T) is in a triple-zeta basis, with MP2's correction to quadruple zeta. A member may never have been made. The check that follows covers only the members that are marked as within it. On 36 measured main-group bond enthalpies (nearly all to H, halogens or alkyls, and none of them to Ga or In), ωB97M-V is off by a mean of 10 kJ/mol (3.1%), and passes the marks that were set beforehand."], "members": [{"member": "SiMe3(CH2SiMe3)", "note": "It's within the check.", "ωB97M-V": 394.0, "PBE0-D3(BJ)": 370.7, "r²SCAN-D4": 353.2, "ωB97M(2)": 391.6, "CCSD(T)": 384.2}, {"member": "SnMe3(CH2SiMe3)", "note": "It's within the check.", "ωB97M-V": 297.3, "PBE0-D3(BJ)": 287.5, "r²SCAN-D4": 267.6, "ωB97M(2)": 302.7, "CCSD(T)": 300.5}], "agreement": {"margin": 4.0, "all methods": {"on_each_member's_sign": {"agree": 2, "disagree": 0}, "on_each_pair's_order": {"agree": 1, "disagree": 0}}, "PBE0-D3(BJ) against ωB97M-V": {"on_each_member's_sign": {"agree": 2, "disagree": 0}, "on_each_pair's_order": {"agree": 1, "disagree": 0}, "mean_difference": -16.6, "mean_absolute_difference_as_percent_of_the_mean_size": 4.8, "mean_absolute_difference_in_changes_between_members_as_percent_of_their_mean_size": 14.0}, "r²SCAN-D4 against ωB97M-V": {"on_each_member's_sign": {"agree": 2, "disagree": 0}, "on_each_pair's_order": {"agree": 1, "disagree": 0}, "mean_difference": -35.2, "mean_absolute_difference_as_percent_of_the_mean_size": 10.2, "mean_absolute_difference_in_changes_between_members_as_percent_of_their_mean_size": 11.5}, "ωB97M(2) against ωB97M-V": {"on_each_member's_sign": {"agree": 2, "disagree": 0}, "on_each_pair's_order": {"agree": 1, "disagree": 0}, "mean_difference": 1.5, "mean_absolute_difference_as_percent_of_the_mean_size": 1.1, "mean_absolute_difference_in_changes_between_members_as_percent_of_their_mean_size": 8.1}, "CCSD(T) against ωB97M-V": {"on_each_member's_sign": {"agree": 2, "disagree": 0}, "on_each_pair's_order": {"agree": 1, "disagree": 0}, "mean_difference": -3.3, "mean_absolute_difference_as_percent_of_the_mean_size": 1.9, "mean_absolute_difference_in_changes_between_members_as_percent_of_their_mean_size": 13.4}}}, {"quantity": "the length of the bond that breaks, in Å", "methods_and_checks": ["Relaxed in PBE0-D3(BJ), in the DFT code. On 33 measured gas-phase bond lengths, PBE0-D3(BJ) is off by a mean of 0.009 Å (0.5%), and passes the marks that were set beforehand."], "members": [{"member": "SiMe3(CH2SiMe3)", "PBE0-D3(BJ)": 1.877}, {"member": "SnMe3(CH2SiMe3)", "PBE0-D3(BJ)": 2.155}]}]}